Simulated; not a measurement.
{"formula": "Ba8Sb4H2O", "space_group": "I4/mmm", "property": "electronic permittivity and Born charges", "method": {"name": "HSE06 perturbation theory, with the ions held, on the structure from r²SCAN+rVV10", "program": "dft", "known_error": "In our tests of HSE06 on 19 crystals without moments, the electronic permittivity was typically 2% from the measured one, and at worst 35% too low, but no tested crystal was molecular or hydrogen-bonded."}, "notes": ["The indices and the reflectance, at normal incidence, hold well below the gap and above the vibrations, and the polarisability is by Clausius and Mossotti's relation. A single permittivity is a mean over directions, and the single index and the reflectance follow from the mean electronic permittivity. The principal indices are listed lowest first, and the birefringence is their spread.", "Tensors have x along a and y in the plane of a and b, and a Born tensor is that of the atom at its site's listed position, with a row for each direction of the field. An element's sites are numbered in the structure's order.", "The values leave out spin–orbit coupling.", "The remaining notes are on the crystal's structure and ground state.", "Without spin–orbit coupling, a narrow gap in r²SCAN+rVV10 of a compound of Sb, Te, Hg or Tl can be too wide as well as too narrow.", "With spin–orbit coupling a gap in r²SCAN+rVV10 is usually too narrow, so it needn't be nearer the real one than the gap without."], "caution": "Some of these results are doubtful; see the notes after them.", "values": {"electronic_permittivity": 7.72, "refractive_index": 2.78, "principal_refractive_indices": [2.731, 2.802, 2.802], "birefringence": 0.07, "reflectance_below_the_gap": 0.222, "electronic_polarisability_Å3_per_formula_unit": 83.7, "electronic_permittivity_tensor": [[7.85, 0, 0], [0, 7.85, 0], [0, 0, 7.46]], "born_charges_e": [{"site": "Ba1", "mean": 2.57, "tensor": [[2.67, 0, 0], [0, 2.73, 0], [0, 0, 2.31]]}, {"site": "Ba2", "mean": 2.1, "tensor": [[2.19, 0, 0], [0, 2.19, 0], [0, 0, 1.91]]}, {"site": "Ba3", "mean": 2.58, "tensor": [[2.6, 0, 0], [0, 2.6, 0], [0, 0, 2.55]]}, {"site": "Ba4", "mean": 2.52, "tensor": [[2.58, 0, 0], [0, 2.58, 0], [0, 0, 2.41]]}, {"site": "Sb1", "mean": -3.29, "tensor": [[-3.31, 0, 0], [0, -3.31, 0], [0, 0, -3.25]]}, {"site": "Sb2", "mean": -3.57, "tensor": [[-3.57, 0, 0], [0, -3.57, 0], [0, 0, -3.56]]}, {"site": "O", "mean": -3.17, "tensor": [[-3.51, 0, 0], [0, -3.51, 0], [0, 0, -2.48]]}, {"site": "H", "mean": -1.33, "tensor": [[-1.43, 0, 0], [0, -1.43, 0], [0, 0, -1.13]]}]}, "structure": {"cell": {"a": 5.182, "c": 37.761}, "sites": [["Ba", "4c", 0, 0.5, 0], ["Ba", "4d", 0, 0.5, 0.25], ["Ba", "4e", 0, 0, 0.0846], ["Ba", "4e", 0, 0, 0.3407], ["Sb", "4e", 0, 0, 0.1798], ["Sb", "4e", 0, 0, 0.433], ["O", "2a", 0, 0, 0], ["H", "4e", 0, 0, 0.2711]], "relaxed_in": "r²SCAN+rVV10", "starting_structure": "a calculated one from the Materials Project"}, "ground_state": {"method": "r²SCAN+rVV10", "program": "dft", "energy_above_hull_meV_per_atom": 6, "magnetic_order": "none"}, "notes_on_the_results": {"notes": ["Those differ slightly, which adds to the error of any difference between the runs, and can by itself fail a check.", "The field's k-mesh was a little too coarse. So HSE06's response is corrected by two thirds of the change that r²SCAN shows from that mesh to a converged one, since HSE06's electronic permittivity changed by about that share in our tests. Uncorrected, the mean electronic permittivity is 7.49.", "Where the gap without exact exchange is narrow or closed, as it is here, HSE06's electronic permittivity can be far off.", "The structure's stability wasn't tested in HSE06. In r²SCAN+rVV10 a vibration at Γ is imaginary, at 92i cm⁻¹."]}, "run_times": {"this_property": ["HSE06 single point (15 atoms, 25 k-points): 28 s on 16 vCPUs (AMD EPYC).", "HSE06 DFPT permittivity and Born charges with their ground state (15 atoms, 25 k-points): 28 min on 32 vCPUs (Intel Xeon).", "r²SCAN DFPT permittivity and Born charges with their ground state (15 atoms, 25 k-points): 62 s on 16 vCPUs (AMD EPYC).", "r²SCAN DFPT permittivity and Born charges with their ground state (15 atoms, 49 k-points, 200-point k-mesh for the density and further k-points of its own for the field's response): 92 s on 16 vCPUs (AMD EPYC).", "Together these used 16 vCPU-hours."]}}